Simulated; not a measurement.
{"formula": "SrNiSn2", "space_group": "R-3m", "property": "Mössbauer parameters", "of": {"nucleus": "119Sn"}, "method": {"name": "r²SCAN", "program": "dft", "known_error": "In our tests its isomer shifts missed 27 measured ones by 0.12 mm/s on average, and its splittings were typically a quarter off, and too large for tin(II)."}, "notes": ["The parameters are for atoms at rest. Velocities are for the γ ray of 23.87 keV. The splitting has the sign of eQVzz, for the excited level's tabulated quadrupole moment Q of −132 mb (Stone, IAEA, INDC(NDS)-0833, 2021).", "The isomer shift is against CaSnO₃ or SnO₂, from the density at the nucleus by a straight line that is fitted to the measured shifts of 27 sites. How well it ranks similar crystals hasn't been tested.", "Spin–orbit coupling is left out, which can move the gradients at and beside Sn. In our tests it moved some heavy elements' by next to nothing, and Bi's in Bi₂Se₃ by over half."], "structure": {"cell": {"a": 4.326, "c": 18.583}, "sites": [["Sr", "3a", 0, 0, 0], ["Ni", "3b", 0, 0, 0.5], ["Sn", "6c", 0, 0, 0.2135]], "relaxed_in": "r²SCAN", "starting_structure": "a calculated one from the Alexandria database"}, "values": {"sites": {"Sn": {"isomer_shift_mm_per_s": 1.93, "quadrupole_splitting_mm_per_s": -0.07, "Vzz_1e21_V_per_m2": 0.87, "asymmetry": 0, "Vzz_axis": "along c"}}}, "ground_state": {"method": "r²SCAN", "program": "dft", "energy_above_hull_meV_per_atom": 46, "magnetic_order": "none"}, "notes_on_the_results": {"notes": ["At Sn, a coarser mesh of k-points changes the quadrupole splitting by 0.01 mm/s.", "By Löwdin's projections, Sn's valence shell holds 1.39 s and 2.87 p electrons, of which the p orbital along the axis of Vzz holds 0.97 electrons, and the two across it 0.95 each on average. These counts move charge from anions to cations, so they compare only between sites with like neighbours, and to about 0.03 electron. In our tests an imbalance of under 0.2 electron followed the gradient poorly. In a few test crystals an s electron was worth about +3.6 mm/s of shift, and a p electron −0.4.", "The remaining notes are on the crystal's structure and ground state.", "The crystal lies 46 meV per atom above another structure of this formula, one from the Materials Project in space group Cmcm."]}, "run_times": {"this_property": ["r²SCAN single point with electric field gradients, 2 runs (4 atoms): 17 s (5,324 k-points) and 23 s (10,584 k-points) on 16 vCPUs (Intel Xeon).", "r²SCAN single point (4 atoms, 2,560 k-points): 23 s on 4 vCPUs (Intel Xeon).", "Together these used 12 vCPU-minutes."]}}